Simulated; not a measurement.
{"formula": "SrFeTi(PO4)3", "space_group": "R3c", "property": "relaxed structure and formation energy", "method": {"name": "r²SCAN+U (U = 2.5 eV on Fe and 1.4 eV on Ti)", "program": "dft", "known_error": "On oxides and halides with a U in our tests, it missed measured formation enthalpies by 0.03 eV per atom and volumes by 1% on average. Its competing phases and elements may have used one too. Put on one zero, their energies agreed within 0.13 meV per atom in nine of ten, but about one magnetic run in fifty ended in another state."}, "notes": ["A learned potential took the relaxation's first steps, and DFT finished it. No distortion of lower symmetry was looked for, except any that an order of spins or orbitals brings, so the crystal may be unstable against one.", "The hull is built from a list of measured and predicted phases of these elements, in the same method. Most of those were relaxed by a learned potential and then loosely by DFT, which in a few left the potential's cell as it was.", "The energies of the metals with a U, and of O₂, F₂ and Cl₂, each have a shift that is fitted to measured formation enthalpies.", "A label such as O1 counts that element's sites, in the structure's order.", "Our list of phases has no other structure of this formula, so none was compared.", "The relaxed crystal is itself among the listed phases, one from the Materials Project.", "In our tests on oxides, the gap in r²SCAN with a U missed measured ones by 0.5 eV on average, and was about as often too wide as too narrow.", "r²SCAN+U can choose the wrong magnetic order, or give one to a crystal that really has none."], "structure": {"cell": {"a": 8.515, "c": 22.605}, "sites": [["Sr", "6a", 0, 0, 0.0006], ["Fe", "6a", 0, 0, 0.1483], ["Ti", "6a", 0, 0, 0.3493], ["P", "18b", -0.0011, 0.2881, 0.2478], ["O", "18b", 0.0386, 0.1935, 0.908], ["O", "18b", 0.0365, 0.2111, 0.1927], ["O", "18b", 0.1616, 0.4649, 0.9706], ["O", "18b", 0.1578, 0.4798, 0.2557]], "relaxed_in": "r²SCAN+U (U = 2.5 eV on Fe and 1.4 eV on Ti)", "before_relaxation": {"source": "a calculated one from the Materials Project", "space_group": "R3c", "cell": {"a": 8.597, "c": 22.824}, "sites": [["Sr", "6a", 0, 0, 0], ["Fe", "6a", 0, 0, 0.148], ["Ti", "6a", 0, 0, 0.349], ["P", "18b", 0.0016, 0.2872, 0.2478], ["O", "18b", 0.0296, 0.1925, 0.9074], ["O", "18b", 0.0375, 0.2093, 0.193], ["O", "18b", 0.1652, 0.4644, 0.9702], ["O", "18b", 0.1667, 0.4748, 0.2561]]}}, "values": {"formation_energy_eV_per_atom": -2.745, "energy_above_hull_meV_per_atom": 4, "band_gap_eV": 2.89, "gap_is_direct": true, "least_direct_gap_eV": 2.89, "density_g_per_cm3": 3.34, "volume_Å3_per_atom": 13.14, "magnetic_order": "antiferromagnetic", "kind_of_order_is_decided_in_this_method": true, "net_moment_μB_per_formula_unit": 0.0, "dimensions_of_bonding": 3, "is_polar": true, "nearest_neighbours_Å": {"P–O": 1.51, "Ti–O": 1.91, "Fe–O": 1.94, "Sr–O": 2.53}, "neighbours": {"Sr": "12 O (6 at 2.53 to 2.58 and 6 at 3.46 to 3.55 Å), 1 Fe at 3.34 Å and 1 Ti at 3.42 Å [3 more O at 4.12 Å]", "Fe": "6 O (3 at 1.94 and 3 at 2.05 Å) [FeO₆ octahedron, angles 82 to 96°]", "Ti": "6 O (3 at 1.91 and 3 at 2.01 Å) [TiO₆ octahedron, angles 81 to 94°]", "P": "4 O (1 at 1.51, 1 at 1.52 and 2 at 1.55 Å)", "O1": "1 P at 1.55 Å, 1 Ti at 2.01 Å (P–O–Ti 143°) and 1 Sr at 2.58 Å", "O2": "1 P at 1.51 Å, 1 Fe at 1.94 Å (P–O–Fe 149°) and 1 Sr at 3.46 Å", "O3": "1 P at 1.55 Å and 1 Ti at 1.91 Å (P–O–Ti 153°)", "O4": "1 P at 1.52 Å, 1 Fe at 2.05 Å (P–O–Fe 145°) and 1 Sr at 2.53 Å"}, "shortest_distances_of_other_pairs_Å": {"Sr–P": 3.56}, "lowest_mixture_of_other_formulas": [{"formula": "SrTi(PO4)2", "space_group": "C2/c", "share_of_atoms": 0.333, "formation_energy_eV_per_atom": -3.024, "structure_is_from": "the Materials Project"}, {"formula": "SrFe3O(PO4)3", "space_group": "P2_1/m", "share_of_atoms": 0.278, "formation_energy_eV_per_atom": -2.405, "structure_is_from": "the Materials Project"}, {"formula": "SrTi4(PO4)6", "space_group": "R-3", "share_of_atoms": 0.243, "formation_energy_eV_per_atom": -2.917, "structure_is_from": "the Materials Project"}, {"formula": "SrFe2(P2O7)2", "space_group": "P-1", "share_of_atoms": 0.146, "formation_energy_eV_per_atom": -2.492, "structure_is_from": "the Materials Project"}], "energy_above_that_mixture_meV_per_atom": 4}, "notes_on_the_results": {"notes": ["Through its 12 O, Sr shares faces with 1 Fe and 1 Ti, edges with 6 P, and corners with 3 Fe and 3 Ti. Through its 6 O, Fe shares a face with 1 Sr, and corners with 3 Sr and 6 P. Through its 6 O, Ti shares a face with 1 Sr, and corners with 3 Sr and 6 P. Through its 4 O, P shares edges with 2 Sr, and corners with 2 Fe and 2 Ti.", "The formation energy is relative to fcc Sr (ferromagnetic in r²SCAN, unlike the real metal; the moments lower that metal by about 8 meV per Sr atom), Fe's fitted energy, Ti's fitted energy, black P (measured enthalpies usually start from red P or else from white P, which lies higher) and O₂'s fitted energy.", "Occupations of the d shells' natural orbitals, out of 1 for each spin, with U = 2.5 eV on Fe and 1.4 eV on Ti: Fe, majority 1.00, 0.99 × 4 and minority 0.21 × 2, 0.09 × 2, 0.07; Ti, 0.27 × 2, 0.17 × 2, 0.15 in both spins.", "The band gap is direct, at Γ. The conduction bands are as low at a point near k = (0.2, 0.2, 0.2), to within 0.01 eV. Here k is in the reciprocal axes of the conventional cell."]}, "run_times": {"relaxation_and_ground_state": ["The learned potential PET-OMat, first guess at the structure, which DFT may not use (36 atoms): 16 s on 4 vCPUs (AMD EPYC).", "r²SCAN+U single point, 3 runs (36 atoms, 25 k-points, spin-polarised): from 43 s (light settings) to 49 s on 4 vCPUs (AMD EPYC), summing to 2.3 min.", "r²SCAN+U single point, 8 runs (spin-polarised): from 14 s (36 atoms, 25 k-points, light settings) to 71 s (72 atoms, 18 k-points, light settings) on 16 vCPUs (AMD EPYC), summing to 5.0 min.", "r²SCAN+U relaxation (36 atoms, 25 k-points, spin-polarised, 7 steps): 32 s on 16 vCPUs (AMD EPYC).", "r²SCAN+U single point (36 atoms, 25 k-points, light settings): 55 s on 4 vCPUs (AMD EPYC).", "r²SCAN+U single point with band energies, 2 runs (36 atoms, 108 k-points, spin-polarised): 71 s (bands at 25 k-points) and 81 s (bands at 45 k-points) on 16 vCPUs (AMD EPYC).", "Together these used 2.4 vCPU-hours."]}}